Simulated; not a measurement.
{"formula": "NaBS2", "space_group": "R-3c", "property": "point defect", "of": {"defect": "P on S's site", "site": ["S", "18e", 0.8764, 0, 0.25]}, "method": {"name": "HSE06 supercell at one k-point, with the atoms held where r²SCAN left them after a search in PBEsol, and corrected for its size", "program": "VASP 6.6.1, with our DFT code for the band gap and the permittivities, and pydefect 0.10.1 for the correction"}, "notes": ["Charges from +1 to −1 were calculated, in a supercell of 48 atoms whose images lie 10.0 Å apart. There, at one mean-value k-point, away from Γ, VASP relaxed twelve defect structures with PBEsol, and then, with r²SCAN, the best at each charge that the defect held. A relaxation stops, often at its first step in the second functional, once it is predicted to gain under 4 meV more in the first or 8 meV in the second, and that gain is counted. One that runs out of steps may have up to 50 meV left. The size correction (after Kumagai and Oba) uses a static permittivity of 7.4 to 9.5 by axis. Of two sites it is on the one that is lowest at a charge of −1, by 0.79 eV in PBEsol. Its other charges were started only there, and on another site its levels may differ.", "Only the nearest neighbours are listed, so longer bonds may be left out.", "The remaining notes are on the crystal's structure and ground state.", "The gap in r²SCAN is typically 20 to 30% too narrow, by our tests."], "caution": "Some of these results are doubtful; see the notes after them.", "values": {"host_band_gap_eV": 3.5, "stable_charges": [1, 0, -1], "transition_levels": [{"charges": "+1/0", "above_valence_band_eV": 0.56, "below_conduction_band_eV": 2.93}, {"charges": "0/-1", "above_valence_band_eV": 1.04, "below_conduction_band_eV": 2.45}]}, "structure": {"cell": {"a": 15.09, "c": 7.475}, "sites": [["Na", "18e", 0.4624, 0, 0.25], ["B", "18e", 0.1182, 0, 0.25], ["S", "18e", 0.2354, 0, 0.25], ["S", "18e", 0.8764, 0, 0.25]], "relaxed_in": "r²SCAN", "starting_structure": "a measured one from the Crystallography Open Database"}, "ground_state": {"method": "r²SCAN", "program": "our DFT code", "energy_above_hull_meV_per_atom": 3, "magnetic_order": "none"}, "notes_on_the_results": {"notes": ["VASP then ran HSE06 on three of the defect's structures and on the perfect cell, with the atoms held. Those are the states that were stable in r²SCAN or might become so, and the hybrid hasn't tested any other charge. The valence-band top is the perfect cell's highest level, moved by r²SCAN's step from its k-point to the true top, and the gap of 3.5 eV is HSE06's by our DFT code.", "As the Fermi level rises through the gap, the defect's charge goes from +1 to 0, then −1. (+1/0) lies 0.56 eV above the valence-band top and 2.93 eV below the conduction-band bottom. (0/−1) lies 1.04 eV above the valence-band top and 2.45 eV below the conduction-band bottom.", "Counting from the valence-band top, the study from r²SCAN's energies, in the same gap, has (+1/0) at 0.37 eV; (0/−1) at 1.09 eV.", "At a charge of −1, it has 2 B at 1.86 Å, where S had 2 B at 1.83 Å. At a charge of 0, with one unpaired electron and 57% of the atoms' spin on one P, it has 2 B at 1.89 Å, where S had 2 B at 1.83 Å. At a charge of +1, it has 2 B at 1.94 Å and 1 S at 2.19 Å, where S had 2 B at 1.83 Å, and lies 0.5 Å off the site, and one B atom has moved 1.3 Å off its site.", "HSE06 often makes so wide a gap too narrow, by a few tenths of an eV or, in the widest, by over 2 eV, so levels may lie further from one edge or both than is given, and one just inside the true gap may be missed."], "on_the_method": {"known_error": "Only two deep acceptors' levels were checked, which were 0.06 and 0.13 eV deeper than measured."}}, "run_times": {"this_property": ["Our DFT code, r²SCAN single point (24 atoms, 3×3×3 k-mesh): 10 s on 4 vCPUs (Intel Xeon).", "Our DFT code, HSE06 single point with band energies (24 atoms, 3×3×3 k-mesh, bands at 2 k-points): 94 s on 16 vCPUs (Intel Xeon).", "Our DFT code, r²SCAN single point with band energies (24 atoms, 54 k-points, bands at 4 k-points): 15 s on 4 vCPUs (Intel Xeon).", "Our DFT code, r²SCAN DFPT Γ-point phonons, permittivity and Born charges with their ground state (24 atoms, 32 k-points, further k-points of its own for the field's response): 1.8 min on 16 vCPUs (Intel Xeon).", "pydefect, finite-size charge corrections, 13 runs: 2 to 3 s each on 4 vCPUs, summing to 33 s.", "Its runs, timed or not, include those on the perfect crystal, and the semilocal search for the defect's structures."]}}